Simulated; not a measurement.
{"formula": "KLiInAs2", "space_group": "C2/m", "property": "relaxed structure and formation energy", "method": {"name": "r²SCAN+rVV10", "program": "dft"}, "notes": ["A learned potential took the relaxation's first steps, and DFT finished it. No distortion of lower symmetry was looked for, except any that an order of spins or orbitals brings, so the crystal may be unstable against one.", "The hull is built from a list of measured and predicted phases of these elements, in the same method. Most of those were relaxed by a learned potential and then loosely by DFT, which in a few left the potential's cell as it was.", "A label such as As1 counts that element's sites, in the structure's order.", "The formation energy is relative to bcc K, bcc Li, fcc In and grey As.", "Our list of phases has no other structure of this formula, so none was compared."], "caution": "Some of these results are doubtful; see the notes after them.", "structure": {"cell": {"a": 13.698, "b": 4.539, "c": 8.642, "beta": 112.3}, "sites": [["K", "4i", 0.2062, 0, 0.1521], ["Li", "4i", 0.3495, 0, 0.5666], ["In", "4i", 0.0127, 0, 0.7025], ["As", "4i", 0.1598, 0, 0.5778], ["As", "4i", 0.4553, 0, 0.1021]], "relaxed_in": "r²SCAN+rVV10", "before_relaxation": {"source": "a calculated one from the Alexandria database", "space_group": "C2/m", "cell": {"a": 13.9, "b": 4.613, "c": 8.763, "beta": 112.18}, "sites": [["K", "4i", 0.207, 0, 0.1547], ["Li", "4i", 0.3522, 0, 0.5682], ["In", "4i", 0.0135, 0, 0.7025], ["As", "4i", 0.16, 0, 0.5757], ["As", "4i", 0.4546, 0, 0.1013]]}}, "values": {"formation_energy_eV_per_atom": -0.584, "energy_above_hull_meV_per_atom": 39, "cohesive_energy_eV_per_atom": 2.85, "band_gap_eV": 0.31, "gap_is_direct": false, "least_direct_gap_eV": 0.36, "density_g_per_cm3": 4.15, "volume_Å3_per_atom": 24.86, "magnetic_order": "none", "dimensions_of_bonding": 3, "is_polar": false, "nearest_neighbours_Å": {"As–As": 2.5, "Li–As": 2.57, "In–As": 2.62, "K–As": 3.27}, "neighbours": {"K": "5 As (2 at 3.27, 2 at 3.34 and 1 at 3.60 Å) and 3 Li (1 at 3.37 and 2 at 3.61 Å) [3 more As at 3.96 to 4.00 Å]", "Li": "4 As (2 at 2.57, 1 at 2.64 and 1 at 3.09 Å) and 2 In at 3.09 Å [LiAs₄, with angles of 99, 108, 119 and 124°]", "In": "4 As (1 at 2.62, 1 at 2.67 and 2 at 2.76 Å) and 2 Li at 3.09 Å [InAs₄ tetrahedron, angles 100 to 116°]", "As1": "3 Li (2 at 2.57 and 1 at 2.64 Å), 2 In at 2.62 and 2.67 Å and 2 K at 3.27 Å", "As2": "1 As at 2.50 Å, 2 In at 2.76 Å, 1 Li at 3.09 Å and 3 K (2 at 3.34 and 1 at 3.60 Å)"}, "shortest_distances_of_other_pairs_Å": {"In–In": 3.38, "Li–Li": 3.4, "K–In": 3.66, "K–K": 3.99}, "lowest_mixture_of_other_formulas": [{"formula": "K2LiInAs2", "space_group": "Cmce", "share_of_atoms": 0.5, "formation_energy_eV_per_atom": -0.725, "structure_is_from": "the Materials Project"}, {"formula": "InAs", "space_group": "F-43m", "share_of_atoms": 0.233, "formation_energy_eV_per_atom": -0.36, "structure_is_from": "the Materials Project"}, {"formula": "Li3As", "space_group": "P6_3/mmc", "share_of_atoms": 0.156, "formation_energy_eV_per_atom": -0.815, "structure_is_from": "the Materials Project"}, {"formula": "K3As7", "space_group": "Pbca", "share_of_atoms": 0.111, "formation_energy_eV_per_atom": -0.446, "structure_is_from": "the Materials Project"}], "energy_above_that_mixture_meV_per_atom": 39}, "notes_on_the_results": {"notes": ["With a gap as narrow as this crystal's, r²SCAN+rVV10 can put the wrong valley lowest, as it does in Ge.", "Through its 4 As, Li shares edges with 2 Li and 2 In, and corners with 2 Li (Li–As–Li 124°) and 4 In. Through its 4 As, In shares edges with 2 Li and 1 In, and corners with 4 Li and 2 In (In–As–In 110°). That count leaves out K.", "No moments survive from a start with parallel spins.", "The band gap is indirect, from the zone-boundary point k = (0, 0, 0.5) to a point near k = (0.35, 0, −0.33). At their nearest, the two edges' k-points lie 0.26 Å⁻¹ apart. The least direct gap lies at a point near k = (0.37, 0, −0.35). Here k is in the reciprocal axes of the conventional cell.", "In r²SCAN+rVV10, a gap as narrow as this crystal's is often half the real one, or less."], "on_the_method": {"known_error": "On compounds with a large volume per atom in our tests, it missed measured formation enthalpies by 0.06 eV per atom and volumes by 1.7% on average. Its competing phases and elements may have used any of our builds. Put on one zero, their energies agreed within 0.13 meV per atom in nine of ten, but about one magnetic run in fifty ended in another state."}}, "run_times": {"relaxation_and_ground_state": ["The learned potential PET-MAD, first guess at the structure, which DFT may not use (10 atoms): 9 s on 4 vCPUs (AMD EPYC).", "r²SCAN+rVV10 single point (10 atoms, 36 k-points, spin-polarised): 12 s on 4 vCPUs (Intel Xeon).", "r²SCAN+rVV10 single point (10 atoms, 200 k-points): 8 s on 16 vCPUs (Intel Xeon).", "r²SCAN+rVV10 relaxation (10 atoms, 100 k-points, 7 steps): 13 s on 16 vCPUs (Intel Xeon).", "r²SCAN+rVV10 single point with band energies, 4 runs (10 atoms, 108 k-points): from 5 s (bands at 30 k-points) to 10 s (bands at 179 k-points) on 16 vCPUs (Intel Xeon), summing to 30 s.", "Together these used 15 vCPU-minutes."]}}